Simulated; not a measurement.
{"formula": "Mg2Zr", "space_group": "Cmcm", "property": "orbital make-up of the electronic states", "method": {"name": "r²SCAN, with Löwdin's projections of the states", "program": "our DFT code", "known_error": "In our tests on 61 crystals, our DFT code and VASP agreed within 0.05 eV on a centre and 1 point on a share nine times in ten, but another choice of orbitals often changes a share by 10 to 60% of itself, and typically moves a centre by 0.1 eV, or by 0.3 for an early metal's d and 0.7 for a metal's p."}, "notes": ["Our DFT code projects the states on free atoms' orbitals, made orthogonal by Löwdin's method, and our own script averages over energy, so counts and shares are approximate.", "A shell's centre is the mean energy of the middle 80% of its filled states, over all its element's atoms, and its marks are the means around their 10% and 90% points. Its count includes its share of the bonds, so a formally empty shell has one too.", "Energies are from the Fermi level, and states are counted down to −17 eV. A shell may have gaps between its marks, so its centre is a mean and needn't be a level. Weight in a distant band can pull a mark far out, and the centre too.", "Densities of states are of both spins, and are converged to about 5%, except beside narrow peaks and in dips. Those at the Fermi level are averaged over about 0.1 eV, so beside a steep edge they take in its tail.", "The rest of the states lies in shells that aren't named, such as most elements' outer s, or in no orbital, as between the atoms. Most metals' empty p shells aren't projected on, so their neighbours' counts and shares take in part of that weight."], "values": {"filled_shells": {"Zr 4d": {"electrons_per_atom": 3.5, "centre_eV": -1.39, "lower_mark_eV": -2.8, "upper_mark_eV": -0.3}}, "states_at_the_fermi_level_per_eV_per_atom": 0.66, "mean_states_per_eV_per_atom_in_ranges_from_the_fermi_level": {"−1.5 to 0 eV": 0.69, "−0.3 to 0 eV": 0.61, "0 to 0.3 eV": 0.76, "0 to 1.5 eV": 0.67}, "shares_at_the_fermi_level_percent": {"Zr 4d": 62, "the rest": 38}, "states_at_the_fermi_level_per_eV_per_atom_of_its_element": {"Zr 4d": 1.23}}, "structure": {"cell": {"a": 3.086, "b": 17.322, "c": 5.06}, "sites": [["Mg", "4c", 0, 0.0546, 0.25], ["Mg", "4c", 0, 0.3881, 0.25], ["Zr", "4c", 0, 0.7263, 0.25]], "relaxed_in": "r²SCAN", "starting_structure": "a calculated one from the Alexandria database"}, "ground_state": {"method": "r²SCAN", "program": "our DFT code", "energy_above_hull_meV_per_atom": 71, "magnetic_order": "none"}, "notes_on_the_results": {"notes": ["Within 1.5 eV of the Fermi level the density of states, per eV and atom and averaged over about 0.1 eV, is highest (0.88) at +0.45 eV. It stays above half of that from −2.83 to +0.83 eV, which reaches beyond those 1.5 eV. Within 1.5 eV of the Fermi level it is lowest (0.43) at +0.85 eV.", "The remaining notes are on the crystal's structure and ground state.", "Another structure of this formula, one from Alexandria in space group C2/m, lies 47 meV per atom below the crystal."]}, "run_times": {"this_property": ["Our DFT code, r²SCAN single point with density of states (6 atoms, 1,008 k-points, 6,292-point k-mesh for the density of states): 43 s on 16 vCPUs (Intel Xeon)."]}}